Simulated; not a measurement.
{"material": "amorphous B₆₄Al₂₂Si₁₄ oxide", "family": "silicate glasses and oxynitrides", "design": {"base": "B", "second": "Si", "second_percent": 14, "third": "Al", "third_percent": 22, "fourth": null, "fourth_percent": 0, "nitrogen": 0}, "nominal_atomic_percent": {"Al": 8.56, "B": 24.9, "O": 61.09, "Si": 5.45}, "method": "The learned potential PET-MAD-S 1.6 cooled 6 melts of about 100 atoms (starting temperature 3100 to 4000 K) at 85 to 110 K/ps, with its pressure corrected to DFT's, to 45% of their starting temperature, and then to 300 K in a few ps. r²SCAN+rVV10 then relaxed each glass's atoms and volume at 0 K. Springs kept the hot anions from pairing. So fast a quench leaves more disorder than a real glass has, and the composition may really crystallise or unmix. VASP then calculated the cells in r²SCAN+rVV10 at one k-point, without spin. A cell counts as relaxed if no force is over 0.15 eV/Å. A learned potential proposes how the ions follow a strain or a field, and directions in which it slides are pinned. That can leave one cell's modulus a fifth too high. The moduli are Voigt's averages, an upper bound. Neighbours are counted within 1.32 times the cation's usual distance to its three nearest anions, and their means are over the cations. The mean bond length averages each kind of bond's median. The formation energy is from the elements' crystals and molecules, whose runs had their own cutoff and k-meshes, with no correction. The electrons' responses are plain r²SCAN's. The spectrum is of independent electrons on a finer mesh, with the empty bands raised by HSE06's shift. Tauc's line is fitted where α is 30,000 to 200,000 per cm, and no gap is given where it ends well below the cells' lowest transitions. The index is at 633 nm, from ε∞ in a finite field, with that spectrum's dispersion.", "check_against_measurements": {"summary": "Against measurements on dense films and bulk glasses of oxides and oxynitrides, this method's mean error, and its root-mean-square error in a change, were: density 1% low and 5% (45 cases); Young's modulus 18% low and 21% (29 cases); index 1% high and 3% (34 cases); dielectric constant κ 3% low and 37% (76 cases); Tauc gap 13% low and 23% (31 cases, and 1 with no value). Over amorphous materials of all sorts, they were 1% high and 2% for 50 bond lengths, and 1% high and 13% for 53 coordination numbers. No formation energy or thermal conductivity was compared.", "properties": {"density": {"bar": "met", "least_change_taken_as_resolved": "12%"}, "Young's modulus": {"bar": "missed, with an error in a change of 21% (23% among films), against a bar of 11% and 64% for predicting no change", "least_change_taken_as_resolved": "26%"}, "refractive index": {"bar": "missed, with an error in a change of 4.1% among films, against a bar of 3.5% and 19% for predicting no change", "least_change_taken_as_resolved": "7%"}, "dielectric constant κ": {"bar": "missed, with an error in a change of 37% (45% among films), against a bar of 15% and 90% for predicting no change", "least_change_taken_as_resolved": "57%"}, "Tauc gap": {"bar": "missed, with an error in a change of 23%, against a bar of 9% and 39% for predicting no change", "least_change_taken_as_resolved": "26%"}, "mean bond length": {"bar": "missed, with an error in a change of 2.7% among films, against a bar of 2% and 22% for predicting no change", "least_change_taken_as_resolved": "4%"}, "mean coordination number": {"bar": "missed, with an error in a change of 13% (15% among films), against a bar of 10% and 69% for predicting no change", "least_change_taken_as_resolved": "17%"}}}, "density_g_per_cm3": {"mean": 2.096, "standard_error": 0.049, "cells": 6}, "youngs_modulus_gpa": {"mean": 45.917, "standard_error": 4.761, "cells": 6}, "refractive_index": {"mean": 1.491, "standard_error": 0.015, "cells": 4}, "static_dielectric_constant": {"mean": 4.229, "standard_error": 0.167, "cells": 4}, "tauc_gap_ev": {"mean": 7.405, "standard_error": 0.086, "cells": 4}, "mean_coordination": {"mean": 3.451, "standard_error": 0.029, "cells": 6}, "mean_bond_length_angstrom": {"mean": 1.521, "standard_error": 0.007, "cells": 6}, "formation_energy_ev_per_atom": {"mean": -2.716, "standard_error": 0.004, "cells": 6}, "reuss_lower_bound_on_youngs_modulus_gpa": 32.739, "neighbours": {"Al": {"O": {"number": 4.275, "median_distance_angstrom": 1.778}}, "B": {"O": {"number": 3.04, "median_distance_angstrom": 1.367}}, "O": {"Al": {"number": 0.596, "median_distance_angstrom": 1.778}, "B": {"number": 1.238, "median_distance_angstrom": 1.367}, "Si": {"number": 0.363, "median_distance_angstrom": 1.621}}, "Si": {"O": {"number": 4.03, "median_distance_angstrom": 1.621}}}, "spectrum": {"note": "Near and below the gap it includes the defect states that so fast a quench leaves.", "photon_energy_ev": [6.4, 6.9, 7.4, 7.9, 8.4, 8.9, 9.4, 9.9, 10.4], "epsilon_2": [0.001, 0.006, 0.03, 0.11, 0.287, 0.685, 1.176, 1.643, 1.976]}, "notes_on_the_results": {"remarks": ["HSE06's highest filled and lowest empty levels at Γ, which may be a defect's, lie 6.94, 6.45, 6.36, 6.48 eV apart in the cells. It puts the six levels on each side of the gap 1.13 eV further apart, on average, than r²SCAN does.", "Tauc's line is fitted to the cells' mean r²SCAN spectrum of independent electrons, raised by that much, where α is 30,000 to 200,000 cm⁻¹. α first reaches 10,000 cm⁻¹ at 7.55 eV and 100,000 cm⁻¹ at 8.70 eV.", "The cells' own indices are 1.491, 1.451, 1.526, 1.494, and those cells' mean density is 2.082 g/cm³."]}, "run_times": ["melt and quench on the learned potential PET-MAD-S 1.6 (with VASP's single points, to correct its pressure), 6 runs (98 to 103 atoms): 4,756 to 6,891 s each on 4 vCPUs (AMD EPYC, Intel Xeon).", "r²SCAN+rVV10 relaxation in VASP, 6 runs (98 to 103 atoms): 210 to 580 s each on 16 vCPUs (AMD EPYC, Intel Xeon).", "r²SCAN response to a field in VASP, 4 runs (98 to 103 atoms): 893 to 1,257 s each on 16 vCPUs (AMD EPYC).", "r²SCAN response to a field in VASP (again, by damped steps, as the Born charges had missed their sum rule), 4 runs (98 to 103 atoms): 1,496 to 2,703 s each on 16 vCPUs (AMD EPYC).", "r²SCAN+rVV10 force constants in VASP, 4 runs (98 to 103 atoms): 477 to 602 s each on 16 vCPUs (AMD EPYC, Intel Xeon).", "r²SCAN+rVV10 elastic constants in VASP, 6 runs (98 to 103 atoms): 676 to 1,210 s each on 16 vCPUs (AMD EPYC, Intel Xeon).", "HSE06 levels in VASP, 4 runs (98 to 103 atoms): 87 to 182 s each on 16 vCPUs (AMD EPYC).", "r²SCAN optical spectrum in VASP, 4 runs (98 to 103 atoms): 305 to 606 s each on 16 vCPUs (AMD EPYC, Intel Xeon)."]}